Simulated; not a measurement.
{"formula": "FeCo3Pt4", "space_group": "Pmma", "property": "magnetic ground state among collinear orders", "method": {"name": "r²SCAN", "program": "dft", "known_error": "On metals of V to Ni other than oxides and halides in our tests, it told rightly whether a magnet has a net moment or is an antiferromagnet in 82 of 96, made strong magnets' net moments 14% too large on average, and gave moments to 13 of 22 that have no magnetic order. Its competing phases and elements may have used any of our builds. Put on one zero, their energies agreed within 0.13 meV per atom in nine of ten, but about one magnetic run in fifty ended in another state."}, "notes": ["The moments are spins alone, and a site's is that within a sphere whose radius is about 0.4 of its atom's shortest bond.", "A label such as Co1 counts that element's sites, in the structure's order.", "The values with spin–orbit coupling rest on a further run, with no atom moved and the spins started along c. All the others leave it out.", "Moments that are too large can reverse the polarisation's sign, as they do in iron.", "r²SCAN puts the magnetic metals Cr, Fe and Co too low in energy beside many of their compounds, so one that has been made can seem unstable, most of all where that element is among its competing phases.", "In our tests r²SCAN made most magnetic metals' net moments too large, a few by over half. A weak moment can be several times too large, and even a large one may not be real."], "caution": "Some of these results are doubtful; see the notes after them.", "structure": {"cell": {"a": 8.664, "b": 5.397, "c": 4.62}, "sites": [["Fe", "2a", 0, 0, 0], ["Co", "2b", 0, 0.5, 0], ["Co", "2e", 0.25, 0, 0.3403], ["Co", "2f", 0.25, 0.5, 0.3319], ["Pt", "4h", 0, 0.2517, 0.5], ["Pt", "4k", 0.25, 0.2512, 0.8498]], "relaxed_in": "r²SCAN", "starting_structure": "a calculated one from the Alexandria database"}, "values": {"magnetic_order": "ferromagnetic", "kind_of_order_is_decided_in_this_method": true, "net_moment_μB_per_formula_unit": 10.98, "magnetisation_T": 1.18, "site_moments_μB": {"Fe": 3.35, "Co1": 2.16, "Co2": 2.19, "Co3": 2.24, "Pt1": 0.41, "Pt2": 0.4}, "spin_polarisation_at_fermi_level_percent": -25, "with_spin_orbit": {"sizes_of_spin_moments_μB": {"Fe": 3.34, "Co": 2.18, "Pt": 0.39}, "net_spin_moment_μB_per_formula_unit": 10.88}, "without_it_on_the_same_k_points": {"sizes_of_spin_moments_μB": {"Fe": 3.35, "Co": 2.19, "Pt": 0.4}, "net_spin_moment_μB_per_formula_unit": 10.96}, "list_of_orders": [{"order": "parallel spins", "energy_meV_per_magnetic_atom": 0}, {"order": "spins opposed in none of the Co1–Co3 pairs at 2.65 Å, none of the Co2–Fe pairs at 2.68 Å, none of the Co1–Fe pairs at 2.70 Å and all of the Co2–Fe pairs at 3.74 Å", "energy_meV_per_magnetic_atom": 55}, {"order": "spins opposed in none of the Co1–Co3 pairs at 2.65 Å, none of the Co2–Fe pairs at 2.68 Å, half of the Co1–Fe pairs at 2.70 Å and none of the Co2–Fe pairs at 3.74 Å", "energy_meV_per_magnetic_atom": 112}, {"order": "spins opposed in all of the Co1–Co3 pairs at 2.65 Å, none of the Co2–Fe pairs at 2.68 Å, none of the Co1–Fe pairs at 2.70 Å and none of the Co2–Fe pairs at 3.74 Å", "energy_meV_per_magnetic_atom": 118}, {"order": "Co opposed to Fe (spins opposed in none of the Co1–Co3 pairs at 2.65 Å, all of the Co2–Fe pairs at 2.68 Å, all of the Co1–Fe pairs at 2.70 Å and all of the Co2–Fe pairs at 3.74 Å)", "energy_meV_per_magnetic_atom": 167}]}, "ground_state": {"method": "r²SCAN", "program": "dft", "energy_above_hull_meV_per_atom": 14}, "notes_on_the_results": {"notes": ["By their coarse meshes of k-points, the list's energies can be several meV off.", "The polarisation is averaged over about 0.1 eV, and is negative since it favours the minority spin.", "This is the lowest state found from 40 collinear starts. The list's distances and energies, per Fe or Co atom, are from rougher runs with fewer k-points, on the structure relaxed from parallel spins. With the two compared states relaxed and with the full k-points, the best other state lies 45 meV per Fe or Co atom higher. The list leaves out further states, from +124 up."]}}